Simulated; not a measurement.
{"formula": "NiAu2ScO6", "space_group": "C2/c", "property": "magnetic moments under pressure", "method": {"name": "r²SCAN+U (U = 2.4 eV on Ni), from cells of slightly less and more volume with the shape and atoms relaxed, at 0 K", "program": "dft", "known_error": "In our tests of r²SCAN on three strongly magnetic metals, the net moment's fall with pressure was within 12% of the measured one in two of them, but three times too small in YFe₂, and in 29 crystals whose d ln m/d ln V was 1 or more, another meta-GGA found no magnetic order in half, and typically differed by a factor of two in the rest."}, "notes": ["The values leave out spin–orbit coupling.", "The remaining notes are on the crystal's structure and ground state.", "r²SCAN+U can choose the wrong magnetic order, or give one to a crystal that really has none."], "caution": "Some of these results are doubtful; see the notes after them.", "values": {"log_moment_slope_with_log_volume": 0.88, "hydrostatic_bulk_modulus_GPa": 122}, "structure": {"cell": {"a": 12.358, "b": 7.378, "c": 5.764, "beta": 108.94}, "sites": [["Ni", "4e", 0, 0.2082, 0.25], ["Au", "8f", 0.2457, 0.1405, 0.7379], ["Sc", "4e", 0, 0.6268, 0.25], ["O", "8f", 0.0807, 0.1924, 0.5984], ["O", "8f", 0.0878, 0.4105, 0.1395], ["O", "8f", 0.1884, 0.111, 0.2136]], "relaxed_in": "r²SCAN+U (U = 2.4 eV on Ni)", "starting_structure": "a calculated one from the Alexandria database"}, "ground_state": {"method": "r²SCAN+U", "program": "dft", "energy_above_hull_meV_per_atom": 161, "magnetic_order": "ferromagnetic"}, "notes_on_the_results": {"notes": ["With 2% less and more volume (steps of 0.02 in ln V), and the shape and atoms relaxed, in the same magnetic order, the pressure changes by +2.52 and −2.35 GPa, which is a bulk modulus of 122 GPa. Each 1% of volume changes a by 0.34%, b by 0.23% and c by 0.53%, and the angles too.", "The integral of the spin density's size, which is 0.26 μB per atom, changes by −1.87% when squeezed and by +1.66% when stretched, so d ln m/d ln V is 0.88. The net moment doesn't change.", "Its elastic constants didn't settle whether the structure is mechanically stable, and these results are for it with its symmetry kept.", "The remaining notes are on the crystal's structure and ground state.", "The crystal comes out as a metal with its U, which suits insulators: a U favours moments, and an order of charges or orbitals that would open a gap can be missed."]}, "run_times": {"this_property": ["r²SCAN+U relaxation in a fixed cell, 9 runs (20 atoms, 432 k-points, spin-polarised): from 60 s (1 step) to 2.4 min (4 steps) on 16 vCPUs (AMD EPYC), summing to 16 min."]}}